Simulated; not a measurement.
{"formula": "Cs3Pb2Cl9", "space_group": "P-3m1", "property": "electric field gradients and quadrupole couplings", "method": {"name": "r²SCAN+rVV10", "program": "dft", "known_error": "These runs use's own PAW data, which differ from the ground state's."}, "notes": ["The gradients are for atoms at rest. Vzz is the tensor's principal value of largest size. A coupling is the size of eQVzz/h, for the isotope's tabulated quadrupole moment Q (Stone, IAEA, INDC(NDS)-0833, 2021). A site's number counts its element's sites in the structure's order.", "Spin–orbit coupling is left out, which can move the gradients at and beside Pb. In our tests it moved some heavy elements' by next to nothing, and Bi's in Bi₂Se₃ by over half.", "We haven't compared a gradient at Pb with measurement, so the known error doesn't cover it."], "caution": "Some of these results are doubtful; see the notes after them.", "structure": {"cell": {"a": 7.466, "c": 9.241}, "sites": [["Cs", "1a", 0, 0, 0], ["Cs", "2d", "1/3", "2/3", 0.3444], ["Pb", "2d", "1/3", "2/3", 0.8142], ["Cl", "3e", 0.5, 0, 0], ["Cl", "6i", 0.1649, 0.8351, 0.6652]], "relaxed_in": "r²SCAN+rVV10", "starting_structure": "a calculated one from the Alexandria database"}, "values": {"sites": {"Cs1": {"Vzz_1e21_V_per_m2": -2.27, "asymmetry": 0.0, "isotope": "133Cs", "quadrupole_coupling_size_MHz": 0.188, "highest_NQR_line_MHz": 0.04}, "Cs2": {"Vzz_1e21_V_per_m2": 1.84, "asymmetry": 0.0, "isotope": "133Cs", "quadrupole_coupling_size_MHz": 0.153, "highest_NQR_line_MHz": 0.033}, "Pb": {"Vzz_1e21_V_per_m2": -1.14, "asymmetry": 0.0}, "Cl1": {"Vzz_1e21_V_per_m2": 16.5, "asymmetry": 0.01, "Vzz_axis": "towards a neighbouring Pb", "isotope": "35Cl", "quadrupole_coupling_size_MHz": 32.7, "highest_NQR_line_MHz": 16.3}, "Cl2": {"Vzz_1e21_V_per_m2": 14.5, "asymmetry": 0.01, "Vzz_axis": "towards a neighbouring Pb", "isotope": "35Cl", "quadrupole_coupling_size_MHz": 28.7, "highest_NQR_line_MHz": 14.4}}}, "ground_state": {"method": "r²SCAN+rVV10", "program": "dft", "energy_above_hull_meV_per_atom": 36, "magnetic_order": "none"}, "notes_on_the_results": {"notes": ["By Löwdin's projections in the DFT code, Cl1's p orbital along the axis of Vzz holds 1.60 electrons, and the two across it 1.90 each on average; Cl2's p orbital along the axis of Vzz holds 1.62 electrons, and the two across it 1.88 each on average. These counts move charge from anions to cations, so they compare only between sites with like neighbours, and to about 0.03 electron. In our tests such counts followed large changes of a gradient, but not always those of about 10%.", "At Cs1, Cs2 and Pb, a coarser mesh of k-points may change the gradient by up to a quarter, or by 0.04 × 10²¹ V/m² where it is small.", "The remaining notes are on the crystal's structure and ground state.", "The ground state's bands, in r²SCAN+rVV10, touch or overlap only slightly, and that functional can close a real gap."]}, "run_times": {"this_property": ["r²SCAN+rVV10 single point with electric field gradients (14 atoms, 525 k-points): 65 s on 4 vCPUs (Intel Xeon).", "r²SCAN+rVV10 single point with electric field gradients on a coarser k-mesh as a check (14 atoms, 288 k-points): 54 s on 4 vCPUs (Intel Xeon).", "r²SCAN+rVV10 single point (14 atoms, 100 k-points): 29 s on 4 vCPUs (Intel Xeon).", "Together these used 9.9 vCPU-minutes."]}}